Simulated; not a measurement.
{"formula": "NaW2O2Cl6", "space_group": "Imm2", "property": "magnetic ground state among collinear orders", "method": {"name": "r²SCAN+U+rVV10 (U = 3 eV on W)", "program": "dft", "known_error": "On oxides and halides with a U in our tests, it told rightly whether a magnet has a net moment or is an antiferromagnet in 158 of 184, missed measured ordered moments by 0.3 μB on average, and gave an order to 10 of 11 that really have none. Its competing phases and elements may have used any of our builds. Put on one zero, their energies agreed within 0.13 meV per atom in nine of ten, but about one magnetic run in fifty ended in another state."}, "notes": ["The moments are spins alone, and a site's is that within a sphere whose radius is about 0.4 of its atom's shortest bond. That holds only a third to three quarters of a 4d or 5d ion's spin.", "A label such as W1 counts that element's sites, in the structure's order.", "The values with spin–orbit coupling rest on a further run, with no atom moved and the spins started along c. All the others leave it out.", "The polarisation is averaged over about 0.1 eV.", "The magnetic orders were compared without spin–orbit coupling, which is strong on W, and can change which is lowest.", "A U can give moments to a compound with one d electron that really has none, as it does the metal SrVO₃, and VO₂, whose ions really pair.", "With a U, an order of the d orbitals can distort a crystal far more than it really does."], "caution": "Some of these results are doubtful; see the notes after them.", "structure": {"cell": {"a": 3.762, "b": 11.815, "c": 10.472}, "sites": [["Na", "2a", 0, 0, 0], ["W", "2b", 0, 0.5, 0.1656], ["W", "2b", 0, 0.5, 0.8192], ["O", "2a", 0, 0, 0.3235], ["O", "2a", 0, 0, 0.6517], ["Cl", "4d", 0, 0.3555, 0.9915], ["Cl", "4d", 0, 0.3607, 0.6558], ["Cl", "4d", 0, 0.3625, 0.3279]], "relaxed_in": "r²SCAN+U+rVV10 (U = 3 eV on W)", "starting_structure": "a calculated one, made by putting other elements into a structure from the Materials Project or the Crystallography Open Database and relaxing it with the learned potential PET-OMat"}, "values": {"magnetic_order": "ferrimagnetic", "kind_of_order_is_decided_in_this_method": false, "net_moment_μB_per_formula_unit": 0.08, "magnetisation_T": 0.004, "site_moments_μB": {"W1": -0.62, "W2": 0.67, "O1": -0.15, "O2": 0.1}, "spin_polarisation_at_fermi_level_percent": 44, "with_spin_orbit": {"sizes_of_spin_moments_μB": {"W": {"from": 0.56, "to": 0.7}, "O": 0.13}, "net_spin_moment_μB_per_formula_unit": 0.33}, "without_it_on_the_same_k_points": {"sizes_of_spin_moments_μB": {"W": {"from": 0.58, "to": 0.72}, "O": 0.14}, "net_spin_moment_μB_per_formula_unit": 0.33}, "list_of_orders": [{"order": "spins opposed in all of the W1–W2 pairs at 3.63 Å, none of the W1–W1 pairs at 3.76 Å, none of the W2–W2 pairs at 3.76 Å and none of the W1–W2 pairs at 6.40 Å", "energy_meV_per_magnetic_atom": -0.6}, {"order": "the ground state's order (spins opposed in all of the W1–W2 pairs at 3.63 Å, none of the W1–W1 pairs at 3.76 Å, none of the W2–W2 pairs at 3.76 Å and all of the W1–W2 pairs at 6.40 Å)", "energy_meV_per_magnetic_atom": 0}, {"order": "spins opposed in none of the W1–W2 pairs at 3.63 Å, none of the W1–W1 pairs at 3.76 Å, none of the W2–W2 pairs at 3.76 Å and half of the W1–W2 pairs at 6.40 Å", "energy_meV_per_magnetic_atom": 2.4}, {"order": "spins opposed in all of the W1–W2 pairs at 3.63 Å, all of the W1–W1 pairs at 3.76 Å, all of the W2–W2 pairs at 3.76 Å and half of the W1–W2 pairs at 6.40 Å (0.5 μB on W)", "energy_meV_per_magnetic_atom": 211}]}, "ground_state": {"method": "r²SCAN+U+rVV10", "program": "dft", "energy_above_hull_meV_per_atom": 17}, "notes_on_the_results": {"notes": ["Another order lies about as low in the rougher runs, and the net moment is small, so the kind of order isn't decided.", "By their coarse meshes of k-points, the list's energies can be several meV off.", "The crystal's relaxation began in space group C2/m with 11 atoms in the primitive cell, and didn't keep that symmetry.", "Spins are opposed in all of the W1–W2 pairs at 3.63 Å and in none of the W1–W1 pairs at 3.76 Å. The pairs that O bridges at over 140° are W–O–W at 3.76 Å (171 to 177°), all parallel.", "This is the lowest state found from 17 collinear starts. The list's distances and energies, per W, are from rougher runs with fewer k-points, on the structure to which parallel spins first relaxed. The differences below zero are too small for those runs to tell, and the lowest had no final run. Some spins of a parallel start turned over by themselves, so there is no relaxed parallel state to compare with. The list leaves out further states, from +2.8 up.", "The electrons with a U may settle in several states, and this is the lowest that a search found in this cell. The orbitals with a U have less symmetry than the starting structure, and the atoms were free to follow. A run that starts from free atoms' orbitals, with high parallel spins, ends instead in another metallic state. That lies 13 meV per atom above the lowest state that a search of the orbitals finds, with both on a starting guess that a learned potential had relaxed and DFT hadn't.", "The ground state's Fermi level lies about 1.0 eV above a gap of about 0.4 eV, with 1 electron between them for every 11 atoms.", "A U works against bonds between atoms of Mo or W, and favours moments in their place. In our tests the U stretched the Mo–Mo pairs of four halides 0.6 to 0.7 Å beyond their measured lengths, which r²SCAN alone missed by 0.2 to 0.3. It stretched two other crystals' by 0.2, and left several as they were. In this crystal, atoms of Mo or W have moments, and their polyhedra share edges or faces. Not all such neighbours really bond. But if these do, their moments, their couplings and the gap may be false, and a form with shorter bonds may be more stable. An oxide may also seem much more stable than it is: of 36 with such moments, the U lowered the energy above the hull in 28, and by over 100 meV per atom in 11.", "The crystal comes out as a metal with its U, which suits insulators: a U favours moments, and an order of charges or orbitals that would open a gap can be missed."]}}